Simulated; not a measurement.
{"formula": "Ba(AsF6)(BF4)", "space_group": "Pnma", "property": "relaxed structure and formation energy", "method": {"name": "r²SCAN", "program": "dft", "known_error": "On oxides and halides in our tests, it missed measured formation enthalpies by 0.07 eV per atom and volumes by 1% on average. Its competing phases and elements may have used any of our builds. Put on one zero, their energies agreed within 0.13 meV per atom in nine of ten, but about one magnetic run in fifty ended in another state."}, "notes": ["The hull is built from a list of measured and predicted phases of these elements, in the same method. Most of those were relaxed by a learned potential and then loosely by DFT, which in a few left the potential's cell as it was.", "A label such as F1 counts that element's sites, in the structure's order.", "A crystal with this formula and space group has been made, but this one began from another, predicted structure, and needn't have the same arrangement of atoms.", "Our list of phases has no other structure of this formula, so none was compared.", "The gap of a halide in r²SCAN is typically 25 to 35% too narrow, by our tests."], "caution": "Some of these results are doubtful; see the notes after them.", "values": {"formation_energy_eV_per_atom": -3.077, "energy_above_hull_meV_per_atom": 0, "cohesive_energy_eV_per_atom": 4.61, "band_gap_eV": 6.57, "gap_is_direct": true, "least_direct_gap_eV": 6.57, "density_g_per_cm3": 3.44, "volume_Å3_per_atom": 15.34, "magnetic_order": "none", "dimensions_of_bonding": 3, "is_polar": false, "nearest_neighbours_Å": {"B–F": 1.4, "As–F": 1.71, "Ba–F": 2.61}, "neighbours": {"Ba": "9 F at 2.61 to 2.81 Å", "B": "4 F at 1.40 Å", "As": "6 F (1 at 1.71, 1 at 1.74 and 4 at 1.75 Å) [AsF₆ octahedron]", "F1": "1 As at 1.71 Å", "F2, F5 and F6": "1 As at 1.74 to 1.75 Å and 1 Ba at 2.76 to 2.81 Å", "F3, F4 and F7": "1 B at 1.40 Å and 1 Ba at 2.61 to 2.63 Å"}, "lowest_mixture_of_other_formulas": [{"formula": "Ba(AsF6)2", "space_group": "C2", "share_of_atoms": 0.577, "formation_energy_eV_per_atom": -2.735, "structure_is_by_analogy": true}, {"formula": "Ba(BF4)2", "space_group": "C2/m", "share_of_atoms": 0.423, "formation_energy_eV_per_atom": -3.502, "structure_is_from": "the Materials Project"}], "energy_above_that_mixture_meV_per_atom": -18}, "structure": {"cell": {"a": 10.522, "b": 6.344, "c": 11.95}, "sites": [["Ba", "4c", 0.2372, 0.25, 0.1106], ["B", "4c", 0.3603, 0.25, 0.4281], ["As", "4c", 0.4817, 0.25, 0.801], ["F", "4c", 0.077, 0.25, 0.815], ["F", "4c", 0.3865, 0.25, 0.9203], ["F", "4c", 0.3245, 0.25, 0.3153], ["F", "4c", 0.4927, 0.25, 0.4353], ["F", "8d", 0.0756, 0.0551, 0.6368], ["F", "8d", 0.1151, 0.5554, 0.2428], ["F", "8d", 0.1887, 0.5709, 0.9807]], "relaxed_in": "r²SCAN", "before_relaxation": {"source": "a calculated one from the Open Quantum Materials Database", "space_group": "Pnma", "cell": {"a": 9.89, "b": 6.175, "c": 10.999}, "sites": [["Ba", "4c", 0.2258, 0.25, 0.1169], ["B", "4c", 0.3685, 0.25, 0.4295], ["As", "4c", 0.4983, 0.25, 0.8103], ["F", "4c", 0.1317, 0.25, 0.792], ["F", "4c", 0.3692, 0.25, 0.918], ["F", "4c", 0.3975, 0.25, 0.3032], ["F", "4c", 0.4896, 0.25, 0.4955], ["F", "8d", 0.0777, 0.045, 0.6044], ["F", "8d", 0.0919, 0.5523, 0.2272], ["F", "8d", 0.2082, 0.5664, 0.9571]]}}, "notes_on_the_results": {"notes": ["DFT reaches this structure both by itself and after a learned potential has taken the relaxation's first steps. No distortion of lower symmetry was looked for, except any that an order of spins or orbitals brings, so the crystal may be unstable against one.", "The crystal's relaxation moved far from the starting structure.", "Through its 9 F, Ba shares corners with 4 B and 5 As. Through its 4 F, B shares corners with 4 Ba. Through its 6 F, As shares corners with 5 Ba.", "The formation energy is relative to bcc Ba, α-rhombohedral B, black As (not its usual form) and F₂ molecules.", "The relaxed crystal is itself among the listed phases, one from the Materials Project, and the Materials Project or the COD lists a sample in its space group.", "No moments survive from a start with parallel spins.", "The band gap is direct, at Γ."]}, "run_times": {"relaxation_and_ground_state": ["The learned potential PET-MAD, first guess at the structure, which DFT may not use (52 atoms): 30 s on 4 vCPUs (AMD EPYC).", "r²SCAN single point, 3 runs (52 atoms): from 13 s (12 k-points, spin-polarised) to 15 s (54 k-points) on 16 vCPUs (AMD EPYC), summing to 42 s.", "r²SCAN relaxation, 3 runs (52 atoms): from 10 s (12 k-points, 2 steps) to 22 s (8 k-points, 8 steps) on 16 vCPUs (AMD EPYC), summing to 53 s.", "r²SCAN single point with band energies, 2 runs (52 atoms, 12 k-points): 12 s (bands at 4 k-points) and 40 s (bands at 47 k-points) on 16 vCPUs (AMD EPYC).", "Together these used 41 vCPU-minutes."]}}